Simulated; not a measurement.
{"formula": "Sr2MgIr2", "space_group": "C2/c", "property": "plasma frequency and Fermi velocity", "method": {"name": "r²SCAN", "program": "The DFT code and BoltzTraP2 26.3.1", "known_error": "In our tests on 28 metals, its plasma frequencies missed the measured ones by 13% in the median and were mostly too high, most of all in the magnets Fe and FeSn, at 1.7 and 2.6 times the measured."}, "notes": ["BoltzTraP2 interpolated the bands from 1783 irreducible k-points. The sums over the Fermi surface are at 300 K, without spin–orbit coupling. The plasma frequency is Drude's, unscreened. All electrons are taken to have one mean free path λ, which isn't calculated. Correlations that make electrons heavier are left out.", "These are the figures of the magnetic order that is given, and can change much with that order."], "caution": "The crystal's structure or ground state is in some doubt; see the notes after the results.", "values": {"plasma_frequency_eV": 2.55, "rms_fermi_velocity_1e5_m_per_s": 3.52, "resistivity_times_mean_free_path_1e-16_ohm_m2": 29.4, "lowest_plasma_frequency_eV": 1.58, "highest_plasma_frequency_eV": 3.31, "resistivity_times_mean_free_path_along_best_axis_1e-16_ohm_m2": 19.1, "resistivity_times_mean_free_path_along_worst_axis_1e-16_ohm_m2": 66.5, "spin_polarisation_of_current_percent": 14}, "structure": {"cell": {"a": 10.104, "b": 6.019, "c": 8.182, "beta": 102.4}, "sites": [["Sr", "8f", 0.1489, 0.1388, 0.1471], ["Mg", "4e", 0, 0.5905, 0.25], ["Ir", "8f", 0.1419, 0.3507, 0.508]], "relaxed_in": "r²SCAN", "starting_structure": "a calculated one from the Alexandria database"}, "ground_state": {"method": "r²SCAN", "program": "dft", "energy_above_hull_meV_per_atom": 62, "magnetic_order": "ferromagnetic", "kind_of_order_is_decided_in_this_method": false}, "notes_on_the_results": {"notes": ["The plasma frequency is 3.31 eV at 2° from a, 2.45 along b and 1.58 at 2° from the normal to the ab plane, with a root mean square of 2.55.", "The resistivity times λ is 19.1 × 10⁻¹⁶ Ω m² at 3° from a, 28.9 along b and 66.5 at 3° from the normal to the ab plane, with a harmonic mean of 29.4.", "The mean plasma frequency is 1.93 eV for the majority spin and 1.67 eV for the minority spin, which add in squares. In these sums the two spins have 0.23 and 0.25 states per eV and atom, with root-mean-square velocities of 3.86 and 3.19 × 10⁵ m/s. With one relaxation time, the current's spin polarisation is 14%, in favour of the majority spin.", "The remaining notes are on the crystal's structure and ground state.", "Another structure of this formula, one from Alexandria in space group Immm, lies 15 meV per atom below the crystal.", "The magnetic order is undecided, since the lowest states are too close to rank with confidence. DFT often gives a metal weak moments that the real one lacks, so this one's may not be real."]}, "run_times": {"this_property": ["r²SCAN single point with band energies, 9 runs (10 atoms, 384 k-points, spin-polarised): from 23 s (bands at 320 k-points) to 90 s (bands at 595 k-points) on 16 vCPUs, summing to 7.8 min.", "BoltzTraP2, band interpolation and Boltzmann transport, 4 runs (10 atoms, 13 bands): from 3 s (88 irreducible k-points) to 13 s (1,783 irreducible k-points) on 4 vCPUs (Intel Xeon), summing to 25 s.", "Together these used 2.1 vCPU-hours."]}}